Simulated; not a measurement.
{"material": "amorphous SiO₂/largely crystalline HfO₂ with an oxide layer of 75% Sn and 25% Ag", "family": "dipole layers between amorphous silica and largely crystalline hafnia", "design": {"dopant": "Sn", "codopant": "Ag", "share": 25}, "added_cations_1e14_per_cm2": {"Ag": 1.81, "Sn": 5.44}, "method": "Learned potentials made this structure. NEP89 quenched the two films, and PET-MAD relaxed them, and then, with every mass set to 25 u, melted the middle of the stack at 5000 K, held it at 3200 K for 4.5 ps, cooled it to 1400 K in 9 ps and then to 100 K, and relaxed it. r²SCAN at 500 eV (PAW, Γ point, dipole correction) then relaxed it for up to 12 steps, towards 0.12 eV/Å. Atoms tagged 0 stayed where the potentials put them, and those tagged 2 moved as one body. The undoped stacks' and crystalline oxides' values were calculated beforehand in the DFT code, with the same PAW files. A threshold shift is the vacuum step of a blank, which is the same stack with a layer of HfO₂, less this stack's.", "check_against_measurements": "This method missed its check: for six elements, differences between mean shifts were 0.32 V off, where 0.25 was allowed and predicting no change gives 0.44. That supports a large change's direction, and not its size. The other quantities are unchecked. No measured shift was compared for Ag. No measured shift was compared for Sn.", "limits": "There is no silicon channel, gate metal or fixed charge, and the layer was put at the interface by hand. The potentials have no explicit long-range electrostatics. PET-MAD's energies favour large dipoles more than r²SCAN's do, so it probably exaggerates differences between layers. The slab's free faces can set its gap. The melt's height is fixed by an assumed volume for each oxide, which the added thickness mostly repeats.", "note": "This is one small glass. Its step scatters from glass to glass by 0.6 to 1.2 V, depending on the layer, so only the mean of many is a prediction. A state's shares are as the DFT code divides it among the atoms, and another division would give other shares.", "zero_of_the_shifts": "The blank only adds HfO₂ to HfO₂, which should shift nothing, yet its vacuum step lies 0.26 ± 0.05 V from that of the stack with no layer, for an unknown cause. So the zero of these shifts is unsure by about that much, and those from the blank were mostly more negative than the measured ones. This layer's mean shift is negative from the blank and positive from the stack with no layer, so the calculation doesn't show which way it moves a threshold.", "threshold_shift_of_all_cells_V": {"mean": -0.268, "standard_error": 0.071, "cells": 116, "mean_from_the_stack_with_no_layer": 0.018}, "r2SCAN": {"vacuum_step_hafnia_less_silica_eV": -1.817, "slab_gap_eV": 2.939, "highest_filled_state_shares": {"O": 0.38, "Si": 0.0, "Hf": 0.02, "Sn": 0.01, "Ag": 0.59}, "lowest_empty_state_shares": {"O": 0.56, "Si": 0.02, "Hf": 0.11, "Sn": 0.22, "Ag": 0.08}, "threshold_shift_V": 0.246, "largest_force_left_eV_per_angstrom": 0.158, "dopants": {"Ag": {"effective_coordination_number": 4.11, "oxygen_bond_angstrom": 2.441, "share_of_its_oxygens_on_Si": 0.11, "share_of_its_oxygens_on_Hf": 0.89}, "Sn": {"effective_coordination_number": 4.88, "oxygen_bond_angstrom": 2.012, "share_of_its_oxygens_on_Si": 0.38, "share_of_its_oxygens_on_Hf": 0.62}}, "Si_O_Si_bridges": 42, "oxygens_on_one_Si": 12, "O_O_bonds": 0}, "structure_from_the_learned_potentials": {"cell_angstrom": [10.5, 10.5, 29.0], "elements": "O Si Si O O Si Si O O Si O O O O O O Si Si O O O O O Si O O O O O Si O O Si Si Si O O O O O Si O Si O O Si O Si O O O O O O Si Si Si O Si O Si O O O O O Si Si Si O O O O O O O Hf O O Hf Hf O Hf O Hf O O Hf O O O Hf O O Hf O Hf O O Hf O O O O Hf O O O Hf Hf O O O Hf O Hf O Hf O O O Hf O Hf O Hf O O O Hf O O Hf O O Hf O Hf O O O Hf O O Sn O Sn O Sn O O O Sn O O Ag O Sn O O O Ag Sn O O", "tags": "011101101001001000001100111100000101100011010011010001100011010011011000122121121211212112122221111211222212211222212111211221121211122122112122111111111111111111111", "positions_angstrom": [[3.617, 1.126, 7.293], [1.447, 1.349, 10.536], [8.242, 1.043, 11.958], [8.81, 0.9, 10.462], [2.63, 7.328, 5.467], [6.338, 6.343, 12.233], [5.485, 0.826, 12.796], [6.095, 4.151, 5.704], [7.68, 6.981, 12.797], [1.507, 3.139, 6.089], [9.418, 0.23, 5.92], [1.83, 8.177, 9.883], [2.141, 4.634, 5.85], [0.182, 6.115, 5.912], [6.139, 3.067, 10.14], [10.441, 2.784, 5.757], [6.279, 2.517, 5.894], [1.749, 6.162, 6.243], [7.219, 9.412, 6.772], [8.988, 1.961, 7.843], [0.695, 2.494, 11.382], [8.034, 2.72, 12.011], [2.459, 2.173, 5.193], [8.832, 9.543, 6.873], [6.377, 4.745, 12.42], [4.394, 8.354, 10.976], [6.12, 6.512, 10.624], [1.669, 0.076, 11.522], [9.32, 8.074, 6.477], [2.61, 7.685, 8.562], [4.846, 8.746, 6.233], [6.202, 2.205, 7.493], [6.778, 5.261, 6.694], [8.97, 0.221, 14.895], [9.443, 6.507, 6.848], [8.57, 4.899, 10.578], [10.318, 4.406, 13.491], [1.699, 2.822, 7.684], [9.465, 6.393, 8.48], [7.808, 2.2, 5.442], [2.797, 10.441, 12.684], [5.519, 2.434, 12.631], [3.26, 8.761, 6.01], [8.584, 9.143, 14.871], [5.09, 1.649, 5.177], [9.194, 1.832, 6.218], [2.852, 1.789, 9.852], [3.807, 7.677, 12.343], [9.324, 9.931, 8.372], [9.587, 7.546, 10.817], [3.969, 6.852, 8.876], [2.619, 8.9, 7.488], [6.53, 4.688, 8.194], [0.563, 0.984, 9.255], [6.48, 3.328, 11.7], [3.077, 2.262, 8.32], [6.088, 8.315, 7.14], [6.265, 6.781, 6.649], [9.507, 6.138, 10.04], [0.269, 7.589, 13.332], [3.602, 1.123, 5.662], [6.822, 0.289, 12.033], [8.343, 5.433, 6.349], [1.749, 6.509, 7.85], [9.072, 0.697, 13.283], [2.47, 0.912, 13.885], [5.746, 3.326, 8.571], [9.495, 0.881, 8.99], [5.13, 7.498, 9.82], [5.972, 8.356, 8.772], [3.092, 10.142, 5.16], [4.138, 3.494, 8.42], [9.149, 0.513, 18.579], [0.307, 7.897, 21.817], [0.356, 9.648, 23.772], [6.795, 6.11, 20.186], [1.722, 9.646, 22.297], [3.7, 7.894, 18.26], [1.24, 9.686, 20.021], [6.97, 2.64, 22.315], [0.109, 7.63, 19.708], [5.559, 0.894, 21.827], [0.112, 4.328, 15.443], [7.11, 4.086, 17.99], [9.562, 4.391, 23.407], [3.478, 6.369, 16.085], [8.414, 9.644, 23.837], [0.387, 4.406, 19.721], [4.442, 2.867, 19.567], [8.082, 4.39, 22.028], [6.113, 3.312, 15.36], [6.97, 6.141, 22.315], [3.157, 9.644, 23.831], [8.416, 6.144, 23.837], [1.721, 2.646, 22.294], [6.576, 9.806, 20.214], [2.527, 9.497, 18.256], [6.329, 6.208, 15.748], [4.205, 0.321, 11.998], [6.974, 9.642, 22.311], [6.898, 2.58, 20.159], [1.536, 2.968, 15.693], [5.6, 2.64, 23.788], [5.555, 4.389, 21.829], [1.72, 6.146, 22.297], [2.836, 7.897, 22.013], [0.465, 5.459, 10.621], [8.085, 7.892, 22.024], [9.56, 7.893, 23.407], [2.913, 2.437, 18.396], [4.565, 5.391, 18.36], [5.556, 7.885, 21.828], [8.415, 2.64, 23.84], [9.563, 0.893, 23.406], [5.601, 6.138, 23.788], [5.575, 1.013, 19.717], [0.305, 4.395, 21.815], [5.867, 4.389, 19.57], [9.722, 5.876, 19.246], [3.839, 1.903, 16.593], [0.358, 2.646, 23.772], [7.384, 4.63, 16.081], [9.135, 3.387, 16.474], [4.304, 4.394, 23.409], [5.6, 9.642, 23.778], [2.347, 6.184, 17.788], [2.537, 9.742, 16.3], [2.839, 0.894, 22.011], [8.939, 5.77, 15.319], [4.304, 7.893, 23.409], [1.01, 5.807, 16.331], [6.474, 8.149, 17.747], [8.306, 2.146, 17.914], [2.835, 4.398, 22.013], [0.356, 6.144, 23.773], [7.112, 8.02, 19.54], [0.31, 0.9, 21.815], [4.305, 0.893, 23.408], [9.668, 2.871, 19.303], [1.638, 6.141, 20.141], [8.087, 0.892, 22.02], [8.996, 7.381, 14.15], [3.158, 2.645, 23.824], [3.158, 6.147, 23.828], [5.107, 6.938, 17.077], [5.091, 7.002, 13.061], [0.992, 7.312, 11.468], [1.166, 7.881, 18.05], [1.796, 1.003, 15.723], [3.792, 0.414, 19.037], [2.7, 6.538, 12.115], [1.604, 2.471, 20.168], [9.96, 3.943, 11.676], [5.433, 0.364, 14.343], [8.935, 8.513, 19.411], [3.702, 4.164, 15.515], [7.874, 1.066, 15.805], [5.769, 1.46, 15.931], [10.412, 0.462, 15.515], [1.89, 4.218, 18.301], [1.469, 1.018, 17.946], [1.776, 7.85, 15.108], [0.204, 0.994, 19.666], [6.373, 1.291, 17.848], [2.987, 8.866, 13.125]]}, "structure_after_r2SCAN": {"cell_angstrom": [10.5, 10.5, 29.0], "elements": "O Si Si O O Si Si O O Si O O O O O O Si Si O O O O O Si O O O O O Si O O Si Si Si O O O O O Si O Si O O Si O Si O O O O O O Si Si Si O Si O Si O O O O O Si Si Si O O O O O O O Hf O O Hf Hf O Hf O Hf O O Hf O O O Hf O O Hf O Hf O O Hf O O O O Hf O O O Hf Hf O O O Hf O Hf O Hf O O O Hf O Hf O Hf O O O Hf O O Hf O O Hf O Hf O O O Hf O O Sn O Sn O Sn O O O Sn O O Ag O Sn O O O Ag Sn O O", "tags": "011101101001001000001100111100000101100011010011010001100011010011011000122121121211212112122221111211222212211222212111211221121211122122112122111111111111111111111", "positions_angstrom": [[3.617, 1.126, 7.293], [1.492, 1.34, 10.525], [8.418, 1.144, 11.94], [8.776, 0.964, 10.394], [2.63, 7.328, 5.467], [6.383, 6.423, 12.192], [5.672, 0.968, 12.931], [6.095, 4.151, 5.704], [7.696, 7.151, 12.724], [1.507, 3.139, 6.089], [9.418, 0.23, 5.92], [1.844, 8.223, 9.866], [2.141, 4.634, 5.85], [0.182, 6.115, 5.912], [6.192, 3.094, 10.143], [10.441, 2.784, 5.757], [6.279, 2.517, 5.894], [1.749, 6.162, 6.243], [7.219, 9.412, 6.772], [8.988, 1.961, 7.843], [0.727, 2.533, 11.273], [8.174, 2.81, 12.01], [2.459, 2.173, 5.193], [8.832, 9.543, 6.873], [6.514, 4.838, 12.386], [4.38, 8.384, 10.991], [6.111, 6.542, 10.597], [1.832, 0.104, 11.531], [9.32, 8.074, 6.477], [2.61, 7.685, 8.562], [4.846, 8.746, 6.233], [6.202, 2.205, 7.493], [6.778, 5.261, 6.694], [9.268, 0.471, 14.714], [9.443, 6.507, 6.848], [8.678, 4.958, 10.631], [10.666, 4.248, 13.518], [1.699, 2.822, 7.684], [9.465, 6.393, 8.48], [7.808, 2.2, 5.442], [2.974, 10.59, 12.694], [5.674, 2.563, 12.673], [3.26, 8.761, 6.01], [8.657, 9.483, 14.86], [5.09, 1.649, 5.177], [9.194, 1.832, 6.218], [2.895, 1.766, 9.839], [3.827, 7.784, 12.411], [9.324, 9.931, 8.372], [9.595, 7.661, 10.727], [3.969, 6.852, 8.876], [2.619, 8.9, 7.488], [6.53, 4.688, 8.194], [0.591, 0.905, 9.277], [6.615, 3.413, 11.677], [3.077, 2.262, 8.32], [6.088, 8.315, 7.14], [6.265, 6.781, 6.649], [9.568, 6.206, 10.047], [0.143, 7.952, 13.277], [3.602, 1.123, 5.662], [7.031, 0.389, 12.247], [8.343, 5.433, 6.349], [1.749, 6.509, 7.85], [9.484, 0.777, 13.079], [2.598, 1.213, 13.75], [5.746, 3.326, 8.571], [9.523, 0.883, 8.972], [5.109, 7.528, 9.822], [5.972, 8.356, 8.772], [3.092, 10.142, 5.16], [4.138, 3.494, 8.42], [9.721, 1.17, 18.602], [0.938, 8.473, 21.71], [0.986, 10.224, 23.665], [7.394, 6.684, 20.091], [2.352, 10.222, 22.19], [4.332, 8.482, 17.971], [1.88, 10.218, 19.908], [7.601, 3.216, 22.208], [0.745, 8.159, 19.577], [6.19, 1.471, 21.72], [0.609, 4.698, 15.382], [7.625, 4.743, 17.963], [10.193, 4.967, 23.3], [4.167, 6.885, 15.853], [9.045, 10.22, 23.73], [1.123, 4.988, 19.623], [5.026, 3.418, 19.399], [8.712, 4.966, 21.922], [6.731, 3.834, 15.233], [7.601, 6.717, 22.208], [3.788, 10.221, 23.724], [9.047, 6.72, 23.73], [2.352, 3.222, 22.187], [7.178, 10.382, 20.098], [3.112, 10.028, 18.099], [7.131, 6.834, 15.586], [4.44, 0.39, 12.095], [7.604, 10.218, 22.204], [7.514, 3.169, 20.026], [1.979, 3.29, 15.785], [6.231, 3.216, 23.68], [6.186, 4.965, 21.722], [2.351, 6.723, 22.19], [3.467, 8.473, 21.906], [0.537, 5.603, 10.691], [8.716, 8.468, 21.916], [10.191, 8.469, 23.3], [3.511, 2.963, 18.149], [5.182, 6.03, 18.193], [6.187, 8.462, 21.721], [9.046, 3.216, 23.733], [10.193, 1.469, 23.299], [6.232, 6.714, 23.681], [6.133, 1.565, 19.58], [0.936, 4.971, 21.708], [6.343, 5.018, 19.485], [10.429, 6.395, 19.038], [4.565, 2.616, 16.504], [0.988, 3.222, 23.666], [7.966, 5.076, 16.042], [9.656, 3.873, 16.598], [4.934, 4.97, 23.302], [6.231, 10.218, 23.671], [2.988, 6.719, 17.482], [2.966, 10.25, 16.164], [3.47, 1.47, 21.904], [9.51, 6.06, 15.149], [4.934, 8.469, 23.302], [1.646, 6.223, 16.077], [7.121, 8.671, 17.639], [8.831, 2.897, 18.253], [3.466, 4.974, 21.906], [0.987, 6.72, 23.666], [7.718, 8.591, 19.443], [0.94, 1.476, 21.708], [4.936, 1.469, 23.3], [10.286, 3.486, 19.501], [2.264, 6.715, 20.089], [8.718, 1.468, 21.913], [8.88, 7.687, 14.16], [3.789, 3.221, 23.717], [3.789, 6.723, 23.721], [5.76, 7.542, 16.846], [5.11, 7.01, 13.039], [0.957, 7.536, 11.49], [1.786, 8.375, 17.898], [1.968, 1.343, 15.598], [4.408, 0.95, 18.825], [2.612, 6.748, 12.265], [2.258, 3.024, 20.045], [10.106, 4.029, 11.702], [5.622, 0.691, 14.522], [9.559, 9.026, 19.282], [4.421, 4.696, 15.298], [8.281, 1.563, 15.358], [6.376, 1.967, 15.836], [10.714, 0.514, 15.413], [2.572, 4.801, 18.163], [2.015, 1.515, 17.844], [1.635, 8.399, 15.081], [0.854, 1.549, 19.592], [7.041, 1.833, 17.772], [3.171, 9.046, 13.242]]}, "run_times": ["melt and quench of 2 cells with the learned potential PET-MAD, 64 runs (165 atoms): 2,189 to 5,012 s each on 4 vCPUs (AMD EPYC, Intel Xeon).", "r²SCAN relaxation, 127 runs (165 atoms): 136 to 1,533 s each on 16 vCPUs (AMD EPYC, Intel Xeon).", "HSE06 single point, 4 runs (165 atoms): 758 to 1,166 s each on 16 vCPUs (Intel Xeon)."]}